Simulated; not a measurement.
{"formula": "CaWO4", "space_group": "I4_1/a", "property": "a first look at the mean thermal expansion and, from orthorhombic up, each axis's", "method": {"name": "quasi-harmonic phonons in a learned potential, starting from the crystal as relaxed in r²SCAN", "program": "the learned potential PET-OMat", "settings": {"potential": "PET-OMat"}, "run_in": "PET-OMat", "by_quantity": ["bulk modulus: PET-OMat, Reuss's bound at 300 K, on a structure that the potential relaxed and DFT didn't", "Grüneisen parameter: PET-OMat, quasi-harmonic to first order, on a structure that the potential relaxed and DFT didn't, at 300 K", "heat capacity: PET-OMat, quasi-harmonic to first order, at constant pressure, on a structure that the potential relaxed and DFT didn't, at 300 K", "linear thermal expansion: PET-OMat, quasi-harmonic to first order, on a structure that the potential relaxed and DFT didn't, at 300 K; a mean over directions"], "in_general": "The potential, not DFT, relaxes the crystal, whose phonons are calculated with it pulled and pushed. Grüneisen's relation gives the expansion, at the volume of 0 K. A potential's phonons can change erratically with strain. Which axis expands most is often wrong. The potential gives the forces and stresses. Our own scripts relax the crystal and take its compliance and force constants by finite differences, phonopy interpolates those, and the scripts sum over the modes.", "caveats": ["This first-order formula was chosen here over the full quasi-harmonic one because it matched measured expansions better, and this crystal may have been among those compared."]}, "caution": "Some of these results are doubtful; see the notes after them.", "values": {"mean_linear_thermal_expansion_at_300_K_by_a_learned_potential_in_10⁻⁶/K": 19.4, "mean_linear_thermal_expansion_from_300_to_1000_K_by_a_learned_potential_in_10⁻⁶/K": null, "mean_Grüneisen_parameter_at_300_K_by_a_learned_potential": 1.73, "thermal_pressure_coefficient_at_300_K_by_a_learned_potential_in_MPa/K": 4.04, "Reuss_bulk_modulus_at_300_K_by_a_learned_potential_in_GPa": "64.8 (and 73.5 at 0 K without vibrations)", "heat_capacity_at_constant_pressure_at_300_K_by_a_learned_potential_in_J/(K·mol_of_atoms)": 19.9, "thermal_expansion_along_a_at_300_K_by_a_learned_potential_in_10⁻⁶/K": 12.4, "thermal_expansion_along_b_at_300_K_by_a_learned_potential_in_10⁻⁶/K": 12.4, "thermal_expansion_along_c_at_300_K_by_a_learned_potential_in_10⁻⁶/K": 33.5}, "structure": {"origin_choice": 2, "cell": {"a": 5.241, "c": 11.345}, "sites": [["Ca", "4a", 0, 0.25, 0.125], ["W", "4b", 0, 0.25, 0.625], ["O", "16f", 0.1539, 0.0086, 0.7109]], "relaxed_in": "r²SCAN", "starting_structure": "a measured one from the Crystallography Open Database"}, "notes_on_the_results": {"notes": ["Thermal expansion, quasi-harmonic to first order, in the learned potential PET-OMat, which learned PBE. The potential itself relaxed the crystal, to 13.56 Å³ per atom, and every value here is for that structure, which DFT didn't relax. The phonons are on a dense mesh, with the crystal pulled and pushed a little. The axes are those of its cell in I4_1/a, with a = 5.32 and c = 11.48 Å. The values along them are very unsure: the length of our pulls alone can part two equivalent directions by 10 × 10⁻⁶/K, as it did when hcp Zr was treated as orthorhombic. It leaves out electrons, spins, defects, melting and other changes of phase, and any anharmonicity beyond the modes' shift with strain. PET-OMat learned the oxides and fluorides of W with a Hubbard U.", "At 300 K the mean linear coefficient is 19.4 × 10⁻⁶/K: 12.4 across c and 33.5 along c. The mean coefficient is 10.9 at 100 K, 17.2 at 200 K, 20.4 at 400 K and 20.9 at 500 K. By 700 K its length along an axis has changed by over 1.7%, beyond which this first-order theory isn't trusted. At face value, and if the crystal stays solid, it gives an average of 21.1 from 300 to 1000 K, which isn't counted as a result. The modes and the stiffness are kept as at 0 K, so a real crystal's coefficient usually rises further when hot.", "At 300 K the coefficient is the mean Grüneisen parameter, 1.73, times the heat capacity, 2.34 J/(K cm³), over three times the bulk modulus, 69.3 GPa by Reuss's bound, all at the volume that zero-point motion gives at 0 K. The first two multiply to the thermal pressure coefficient, by which the pressure rises at fixed volume: 4.04 MPa/K.", "The lowest third of the modes, at 117 cm⁻¹ on average and with 41% of their kinetic energy on W, have a Grüneisen parameter of 1.84, and add 8.6 × 10⁻⁶/K to the mean coefficient. For the middle third (265 cm⁻¹, 75% on O) those are 2.08 and 8.8, and for the highest (655 cm⁻¹, 93% on O) 0.87 and 2.0.", "If the cell were held, the thermal pressure would grow by 3.61 across c and 4.60 along c, in MPa/K. The compliances that turn that into strain, at the volume of 0 K, are S₁₁ + S₁₂ = 6.57, S₁₃ = −2.46 and S₃₃ = 11.1 per TPa.", "Zero-point motion changes the static crystal's volume by +1.09%, and warming to 300 K by a further +1.14%. That takes the bulk modulus from the static crystal's 73.5 GPa to 64.8. The heat capacity at 300 K is 19.3 J/(K·mol of atoms) at constant volume, and 19.9 at constant pressure."], "on_the_method": {"caveats": ["The phonons are on a dense mesh, with the crystal pulled and pushed a little. The axes are those of its cell in I4_1/a, with a = 5.32 and c = 11.48 Å. The values along them are very unsure: the length of our pulls alone can part two equivalent directions by 10 × 10⁻⁶/K, as it did when hcp Zr was treated as orthorhombic. It leaves out electrons, spins, defects, melting and other changes of phase, and any anharmonicity beyond the modes' shift with strain."]}}, "run_times": {"this_calculation": ["The learned potential PET-OMat, relaxation (12 atoms): 13 s on 4 vCPUs (AMD EPYC).", "The learned potential PET-OMat, relaxation, and quasi-harmonic phonons in supercells (12-atom unit cell): 65 s on 4 vCPUs (AMD EPYC).", "Together these used 5.2 vCPU-minutes."]}}